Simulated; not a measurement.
{"material": "amorphous SiO₂/largely crystalline HfO₂ with an oxide layer of 75% Ba and 25% W", "family": "dipole layers between amorphous silica and largely crystalline hafnia", "design": {"dopant": "W", "codopant": "Ba", "share": 75}, "added_cations_1e14_per_cm2": {"Ba": 5.44, "W": 1.81}, "method": "Learned potentials made this structure. NEP89 quenched the two films, and PET-MAD relaxed them, and then, with every mass set to 25 u, melted the middle of the stack at 5000 K, held it at 3200 K for 4.5 ps, cooled it to 1400 K in 9 ps and then to 100 K, and relaxed it. r²SCAN at 500 eV (PAW, Γ point, dipole correction) then relaxed it for up to 12 steps, towards 0.12 eV/Å. Atoms tagged 0 stayed where the potentials put them, and those tagged 2 moved as one body. The undoped stacks' and crystalline oxides' values were calculated beforehand in the DFT code, with the same PAW files. A threshold shift is the vacuum step of a blank, which is the same stack with a layer of HfO₂, less this stack's.", "check_against_measurements": "This method missed its check: for six elements, differences between mean shifts were 0.32 V off, where 0.25 was allowed and predicting no change gives 0.44. That supports a large change's direction, and not its size. The other quantities are unchecked. No measured shift was compared for Ba. No measured shift was compared for W.", "limits": "There is no silicon channel, gate metal or fixed charge, and the layer was put at the interface by hand. The potentials have no explicit long-range electrostatics. PET-MAD's energies favour large dipoles more than r²SCAN's do, so it probably exaggerates differences between layers. The slab's free faces can set its gap. The melt's height is fixed by an assumed volume for each oxide, which the added thickness mostly repeats.", "note": "This is one small glass. Its step scatters from glass to glass by 0.6 to 1.2 V, depending on the layer, so only the mean of many is a prediction. A state's shares are as the DFT code divides it among the atoms, and another division would give other shares.", "zero_of_the_shifts": "The blank only adds HfO₂ to HfO₂, which should shift nothing, yet its vacuum step lies 0.26 ± 0.05 V from that of the stack with no layer, for an unknown cause. So the zero of these shifts is unsure by about that much, and those from the blank were mostly more negative than the measured ones.", "threshold_shift_of_all_cells_V": {"mean": -1.109, "standard_error": 0.077, "cells": 126, "mean_from_the_stack_with_no_layer": -0.844}, "r2SCAN": {"vacuum_step_hafnia_less_silica_eV": 0.731, "slab_gap_eV": 3.082, "highest_filled_state_shares": {"O": 0.95, "Si": 0.0, "Hf": 0.05, "Ba": 0.0, "W": 0.0}, "lowest_empty_state_shares": {"O": 0.61, "Si": 0.34, "Hf": 0.0, "Ba": 0.03, "W": 0.02}, "threshold_shift_V": -1.696, "largest_force_left_eV_per_angstrom": 0.102, "dopants": {"Ba": {"effective_coordination_number": 5.01, "oxygen_bond_angstrom": 2.706, "share_of_its_oxygens_on_Si": 0.57, "share_of_its_oxygens_on_Hf": 0.3}, "W": {"effective_coordination_number": 4.71, "oxygen_bond_angstrom": 1.849, "share_of_its_oxygens_on_Si": 0.2, "share_of_its_oxygens_on_Hf": 0.5}}, "Si_O_Si_bridges": 43, "oxygens_on_one_Si": 10, "O_O_bonds": 0}, "HSE06_on_that_structure": {"vacuum_step_hafnia_less_silica_eV": 0.705, "slab_gap_eV": 3.998}, "structure_from_the_learned_potentials": {"cell_angstrom": [10.5, 10.5, 30.0], "elements": "O Si Si Si O O O Si O O O O O O O Si O O Si Si O O Si O O Si O O Si O Si O Si O Si O O O Si O O O O O Si Si O O O Si O O O O Si O O Si O O O O O Si O Si O Si Si Si O O O O Hf O O O Hf Hf O Hf O Hf Hf O O Hf O O O O Hf O O O O Hf Hf O O O Hf O O Hf O O O O Hf O Hf Hf O O Hf Hf Hf O O O O O O O O O Hf O O Hf Hf Hf Hf O O O O Hf O O O O Ba W O O O O O Ba O Ba O Ba O O W O Ba O O Ba", "tags": "00010101100101010011101101110001011110000001000010010101011110101100010112121211111222221212111212222222112122211212121121221211112122121122211111111111111111111111", "positions_angstrom": [[7.743, 0.365, 5.613], [9.655, 6.299, 8.232], [7.18, 1.645, 6.488], [8.698, 7.527, 11.082], [1.966, 5.513, 5.816], [2.702, 3.89, 9.742], [10.245, 7.582, 7.447], [2.237, 9.144, 10.396], [1.406, 10.463, 10.964], [6.762, 8.245, 5.419], [7.498, 1.3, 8.066], [5.822, 0.884, 14.713], [8.402, 5.485, 7.582], [3.707, 9.171, 11.099], [0.429, 5.288, 8.154], [8.378, 0.126, 11.084], [3.124, 0.401, 6.84], [3.268, 7.054, 7.578], [2.013, 7.909, 14.467], [1.943, 3.764, 11.154], [4.809, 7.042, 12.261], [9.973, 4.476, 5.862], [5.697, 6.24, 11.112], [6.002, 4.69, 11.296], [5.882, 6.712, 7.406], [0.862, 6.633, 11.904], [7.17, 7.039, 11.187], [7.07, 10.235, 10.189], [1.796, 0.036, 7.71], [5.55, 1.588, 6.289], [4.544, 6.226, 8.164], [9.538, 0.762, 10.112], [3.195, 3.532, 8.256], [9.212, 6.846, 9.677], [5.694, 1.767, 16.117], [5.832, 3.376, 15.632], [6.192, 8.765, 15.539], [1.057, 1.199, 8.604], [6.973, 10.341, 8.615], [4.412, 6.795, 5.28], [4.245, 4.676, 7.782], [9.366, 8.758, 5.428], [4.045, 2.17, 8.365], [9.728, 6.772, 12.118], [7.913, 9.271, 6.008], [8.308, 4.665, 6.184], [7.144, 5.593, 5.381], [2.264, 9.379, 8.755], [0.784, 2.545, 10.959], [2.872, 6.86, 6.0], [5.365, 10.351, 8.257], [4.842, 6.511, 9.73], [7.734, 9.245, 7.657], [1.442, 7.78, 10.877], [6.051, 6.814, 5.794], [4.204, 1.69, 16.686], [7.751, 3.126, 6.158], [6.51, 9.856, 14.421], [0.725, 8.804, 14.752], [3.188, 8.722, 13.619], [1.593, 6.677, 13.34], [1.903, 3.441, 7.244], [8.934, 9.101, 11.403], [0.908, 4.65, 6.721], [0.99, 5.104, 11.335], [4.37, 8.606, 12.522], [0.64, 10.018, 6.739], [0.274, 8.526, 6.248], [4.538, 0.976, 7.407], [0.599, 1.133, 10.146], [1.712, 7.989, 5.61], [8.053, 1.29, 12.108], [2.754, 2.093, 19.228], [2.102, 5.707, 22.899], [9.795, 2.242, 20.557], [10.075, 2.212, 22.692], [8.086, 5.792, 15.448], [2.103, 9.208, 22.902], [4.38, 2.16, 20.635], [4.659, 5.73, 20.566], [3.143, 5.782, 18.916], [9.8, 5.85, 20.605], [8.598, 4.284, 20.459], [3.568, 9.206, 24.299], [6.233, 0.463, 23.198], [7.348, 2.214, 22.9], [4.82, 5.712, 22.715], [6.233, 7.461, 23.198], [0.686, 3.872, 20.998], [4.863, 0.46, 24.672], [6.0, 9.326, 18.93], [7.679, 3.963, 24.716], [7.058, 0.498, 19.165], [5.92, 3.976, 21.094], [7.839, 3.854, 17.34], [7.345, 9.213, 22.903], [0.16, 2.579, 18.762], [3.568, 2.206, 24.3], [8.825, 2.211, 24.28], [10.117, 7.462, 24.647], [7.677, 0.464, 24.715], [10.074, 5.71, 22.692], [3.567, 5.706, 24.297], [4.82, 9.212, 22.716], [8.824, 7.512, 20.132], [9.15, 1.977, 17.364], [2.42, 7.456, 24.716], [8.619, 0.26, 20.593], [2.42, 3.956, 24.715], [4.864, 7.458, 24.673], [0.988, 0.456, 23.18], [3.407, 4.006, 20.688], [2.095, 0.131, 19.365], [0.988, 3.956, 23.178], [3.493, 0.272, 20.804], [2.42, 0.456, 24.72], [1.916, 4.019, 19.246], [8.825, 5.71, 24.28], [2.009, 7.37, 19.55], [7.309, 3.908, 13.604], [10.119, 3.958, 24.648], [6.914, 1.31, 17.053], [10.116, 0.461, 24.648], [4.864, 3.96, 24.674], [5.917, 7.424, 21.109], [4.821, 2.213, 22.717], [5.711, 2.239, 19.158], [2.436, 1.889, 14.744], [4.804, 9.087, 20.582], [0.723, 7.441, 21.141], [2.103, 2.205, 22.902], [6.956, 3.918, 19.287], [0.988, 7.457, 23.178], [8.824, 9.211, 24.28], [9.806, 9.176, 20.582], [7.347, 5.712, 22.901], [8.86, 0.076, 17.91], [2.176, 3.576, 17.074], [7.678, 7.461, 24.714], [6.233, 3.962, 23.198], [10.073, 9.211, 22.692], [2.712, 7.072, 15.64], [0.681, 0.578, 20.906], [0.381, 1.558, 16.306], [8.54, 4.002, 11.467], [7.66, 4.09, 15.393], [0.61, 5.76, 19.096], [0.706, 9.044, 19.131], [8.112, 9.963, 14.309], [5.874, 5.553, 18.934], [5.644, 9.527, 12.973], [8.93, 8.462, 16.312], [3.417, 7.375, 20.956], [3.042, 4.699, 14.745], [9.006, 2.868, 15.332], [5.371, 2.297, 12.466], [2.23, 0.187, 17.331], [3.295, 8.922, 19.023], [2.252, 1.812, 16.504], [8.241, 2.237, 19.237], [10.4, 0.617, 13.91], [5.977, 0.435, 21.039], [2.928, 3.531, 12.362], [4.847, 7.608, 17.213]]}, "structure_after_r2SCAN": {"cell_angstrom": [10.5, 10.5, 30.0], "elements": "O Si Si Si O O O Si O O O O O O O Si O O Si Si O O Si O O Si O O Si O Si O Si O Si O O O Si O O O O O Si Si O O O Si O O O O Si O O Si O O O O O Si O Si O Si Si Si O O O O Hf O O O Hf Hf O Hf O Hf Hf O O Hf O O O O Hf O O O O Hf Hf O O O Hf O O Hf O O O O Hf O Hf Hf O O Hf Hf Hf O O O O O O O O O Hf O O Hf Hf Hf Hf O O O O Hf O O O O Ba W O O O O O Ba O Ba O Ba O O W O Ba O O Ba", "tags": "00010101100101010011101101110001011110000001000010010101011110101100010112121211111222221212111212222222112122211212121121221211112122121122211111111111111111111111", "positions_angstrom": [[7.743, 0.365, 5.613], [9.655, 6.299, 8.232], [7.18, 1.645, 6.488], [8.639, 7.453, 11.083], [1.966, 5.513, 5.816], [2.701, 3.84, 9.748], [10.245, 7.582, 7.447], [2.184, 9.062, 10.385], [1.392, 10.401, 10.952], [6.762, 8.245, 5.419], [7.498, 1.3, 8.066], [5.512, 0.55, 14.658], [8.402, 5.485, 7.582], [3.633, 8.985, 11.097], [0.429, 5.288, 8.154], [8.366, 0.046, 11.08], [3.124, 0.401, 6.84], [3.268, 7.054, 7.578], [1.911, 7.633, 14.408], [1.883, 3.693, 11.134], [4.73, 6.823, 12.242], [9.973, 4.476, 5.862], [5.671, 6.117, 11.096], [6.027, 4.572, 11.192], [5.882, 6.712, 7.406], [0.799, 6.521, 11.822], [7.12, 6.96, 11.184], [7.058, 10.2, 10.178], [1.796, 0.036, 7.71], [5.55, 1.588, 6.289], [4.544, 6.226, 8.164], [9.529, 0.629, 10.076], [3.195, 3.532, 8.256], [9.172, 6.862, 9.646], [5.354, 1.465, 16.03], [5.607, 3.037, 15.472], [5.981, 8.423, 15.486], [1.057, 1.199, 8.604], [6.973, 10.341, 8.615], [4.412, 6.795, 5.28], [4.245, 4.676, 7.782], [9.366, 8.758, 5.428], [4.045, 2.17, 8.365], [9.67, 6.663, 12.082], [7.913, 9.271, 6.008], [8.308, 4.665, 6.184], [7.144, 5.593, 5.381], [2.264, 9.379, 8.755], [0.729, 2.482, 10.923], [2.872, 6.86, 6.0], [5.365, 10.351, 8.257], [4.839, 6.474, 9.717], [7.734, 9.245, 7.657], [1.334, 7.711, 10.811], [6.051, 6.814, 5.794], [3.833, 1.511, 16.521], [7.751, 3.126, 6.158], [6.304, 9.566, 14.426], [0.592, 8.488, 14.651], [3.101, 8.483, 13.615], [1.554, 6.453, 13.228], [1.903, 3.441, 7.244], [8.882, 9.02, 11.432], [0.908, 4.65, 6.721], [0.894, 5.016, 11.198], [4.276, 8.377, 12.513], [0.64, 10.018, 6.739], [0.274, 8.526, 6.248], [4.538, 0.976, 7.407], [0.574, 1.064, 10.141], [1.712, 7.989, 5.61], [8.077, 1.202, 12.113], [2.278, 1.536, 19.058], [1.58, 5.141, 22.814], [9.315, 1.682, 20.503], [9.553, 1.646, 22.608], [7.941, 5.456, 15.562], [1.581, 8.642, 22.817], [3.881, 1.599, 20.547], [4.152, 5.171, 20.48], [2.66, 5.22, 18.839], [9.303, 5.327, 20.519], [8.095, 3.772, 20.396], [3.046, 8.64, 24.215], [5.711, -0.102, 23.113], [6.826, 1.649, 22.816], [4.298, 5.147, 22.631], [5.711, 6.895, 23.113], [0.181, 3.319, 20.929], [4.341, -0.106, 24.588], [5.53, 8.822, 18.866], [7.157, 3.398, 24.632], [6.584, -0.018, 19.121], [5.405, 3.416, 21.009], [7.444, 3.416, 17.318], [6.823, 8.647, 22.818], [-0.319, 2.068, 18.722], [3.046, 1.64, 24.215], [8.303, 1.646, 24.196], [9.595, 6.896, 24.562], [7.155, -0.102, 24.63], [9.552, 5.145, 22.608], [3.045, 5.141, 24.213], [4.298, 8.646, 22.632], [8.348, 6.989, 20.01], [8.725, 1.464, 17.333], [1.898, 6.89, 24.631], [8.12, -0.305, 20.532], [1.898, 3.391, 24.631], [4.342, 6.892, 24.588], [0.466, -0.109, 23.096], [2.899, 3.426, 20.608], [1.646, -0.444, 19.222], [0.466, 3.391, 23.093], [2.979, -0.282, 20.696], [1.898, -0.11, 24.636], [1.409, 3.474, 19.191], [8.303, 5.145, 24.195], [1.543, 6.812, 19.455], [7.189, 3.693, 13.607], [9.597, 3.392, 24.564], [6.52, 0.935, 16.99], [9.594, -0.105, 24.563], [4.342, 3.394, 24.589], [5.406, 6.862, 21.0], [4.299, 1.648, 22.632], [5.227, 1.685, 19.088], [1.95, 1.495, 14.718], [4.313, 8.532, 20.509], [0.225, 6.911, 21.036], [1.581, 1.639, 22.817], [6.466, 3.378, 19.25], [0.466, 6.892, 23.093], [8.302, 8.645, 24.196], [9.346, 8.635, 20.483], [6.825, 5.146, 22.816], [8.401, -0.427, 17.863], [1.633, 3.105, 17.034], [7.156, 6.895, 24.63], [5.711, 3.396, 23.114], [9.551, 8.645, 22.608], [2.547, 6.743, 15.576], [0.195, 0.008, 20.78], [0.01, 0.919, 16.383], [8.525, 3.904, 11.579], [7.486, 3.764, 15.43], [0.115, 5.205, 19.01], [0.235, 8.49, 18.975], [7.898, 9.753, 14.345], [5.381, 4.988, 18.847], [5.57, 9.26, 12.921], [8.777, 8.084, 16.255], [2.906, 6.815, 20.882], [2.732, 4.293, 14.93], [8.853, 2.58, 15.367], [5.298, 2.227, 12.553], [2.063, -0.328, 17.2], [2.843, 8.346, 18.93], [1.86, 1.339, 16.488], [7.768, 1.711, 19.184], [10.185, 0.288, 13.887], [5.465, -0.108, 20.96], [2.805, 3.451, 12.39], [4.632, 7.161, 17.16]]}, "run_times": ["melt and quench of 2 cells with the learned potential PET-MAD, 64 runs (164 atoms): 1,806 to 5,911 s each on 4 vCPUs (AMD EPYC, Intel Xeon).", "r²SCAN relaxation, 127 runs (164 atoms): 127 to 850 s each on 16 vCPUs (AMD EPYC, Intel Xeon).", "HSE06 single point, 4 runs (164 atoms): 457 to 719 s each on 16 vCPUs (AMD EPYC)."]}